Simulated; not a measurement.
{"formula": "K3YSc2S6", "space_group": "C2/m", "property": "refractive index and optical absorption", "method": {"name": "r²SCAN by independent particles, moved to HSE06's gap, without excitons, local fields, phonons or spin–orbit coupling", "program": "dft", "known_error": "In our tests on 54 crystals with direct gaps over 1.2 eV, it missed the refractive index measured below the gap by 3% on average, while Abbe numbers were about a quarter too high, and absorption near the edge was often only half the measured."}, "notes": ["The onsets share the error of HSE06's gap. In our tests on 150 semiconductors to which it gave 1 to 4 eV, HSE06 missed the measured gap by 0.3 eV on average, and was up to about 1 eV too narrow in ionic ones.", "Coordinates of k are in the reciprocal axes of the conventional cell.", "The remaining notes are on the crystal's structure and ground state.", "The gap in r²SCAN is typically 20 to 30% too narrow, by our tests."], "structure": {"cell": {"a": 6.754, "b": 11.7, "c": 7.62, "beta": 107.21}, "sites": [["K", "2a", 0, 0, 0], ["K", "4g", 0, 0.3355, 0], ["Y", "2d", 0, 0.5, 0.5], ["Sc", "4h", 0, 0.1669, 0.5], ["S", "4i", 0.2195, 0, 0.6958], ["S", "8j", 0.2384, 0.3271, 0.6963]], "relaxed_in": "r²SCAN", "starting_structure": "a calculated one from the Alexandria database"}, "values": {"refractive_index_at_long_wavelengths": 2.21, "electronic_permittivity": 4.89, "refractive_index_at_589_nm": 2.33, "refractive_index_at_589_nm_by_polarisation": {"perpendicular to the ab plane": 2.22, "along b": 2.38, "along a": 2.38}, "birefringence_at_long_wavelengths": 0.124, "birefringence_at_589_nm": 0.164, "abbe_number": 13, "onset_of_direct_absorption_at_1_per_μm_eV": 3.76, "onset_above_band_gap_eV": 0.78, "onset_of_direct_absorption_at_10_per_μm_eV": 3.84, "direct_absorption_at_589_nm_per_μm": 0, "efficiency_of_an_ideal_solar_cell_0.5_μm_thick_by_direct_absorption_percent": 0.4}, "ground_state": {"method": "r²SCAN", "program": "dft", "energy_above_hull_meV_per_atom": 8, "magnetic_order": "none"}, "notes_on_the_results": {"notes": ["Every transition is moved up by 0.70 eV, which makes the least direct gap 3.49 eV, as in HSE06. The band gap in HSE06 is 2.98 eV, and without phonons nothing is absorbed between the two.", "The transition across r²SCAN's least direct gap, at a point near k = (0, 0.89, 0), is forbidden or nearly so: its Kane energy 2|p|²/m is under 0.01 eV. The first transition at that point whose mean Kane energy is 1 eV or more lies 0.51 eV higher.", "The polarisations' onsets lie close together: their spread, from where one reaches 1 per μm to where all do, is 0.03 eV.", "Up to 10 eV, the mean ε₂, smoothed by 0.1 eV, has peaks of 8.0 at 4.2 eV, 7.7 at 6.0 eV and 5.5 at 8.2 eV.", "Sunlight (AM1.5G) offers 2.0 mA/cm² above the band gap of 2.98 eV, of which a film 500 nm thick on a mirror, with no reflection at its front, absorbs 0.2 by direct transitions. With only the radiative loss of a perfect absorber with that gap, a film's efficiency would be 0.4%. With so indirect a gap a real film also absorbs with a phonon's help, as silicon does, and could be far more efficient."]}, "run_times": {"this_property": ["HSE06 single point with band energies (12 atoms, 36 k-points, bands at 4 k-points): 27 s on 16 vCPUs (Intel Xeon).", "r²SCAN single point with independent-particle optics (12 atoms, 4×4×4 k-mesh, 117 bands, k·p interpolation between the k-points): 2.0 min on 4 vCPUs (Intel Xeon).", "r²SCAN single point with independent-particle optics (12 atoms, 4×4×4 k-mesh, 1 k-point for the optics, 39 empty bands): 34 s on 4 vCPUs (Intel Xeon).", "Together these used 17 vCPU-minutes."]}}